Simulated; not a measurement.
{"formula": "LaSF", "space_group": "P4/nmm", "property": "pair of antisites", "of": {"defect": "F and S on each other's sites", "charge": 0}, "method": {"name": "r²SCAN supercell, relaxed in a fixed cell", "program": "dft", "known_error": "It wasn't checked against measurement; in our tests larger cells changed it by up to 0.52 eV, and may change it by more where the two atoms aren't neighbours or leave their sites."}, "notes": ["Two nearby atoms of unlike elements, from among F and S, were exchanged in a supercell of 60 atoms that repeats every 11.4 Å, and all atoms were relaxed in the fixed cell.", "Only the neutral defect was calculated, though in a crystal with a gap a charged one may cost less.", "The remaining notes are on the crystal's structure and ground state.", "The gap in r²SCAN is typically 20 to 30% too narrow, by our tests."], "caution": "Some of these results are doubtful; see the notes after them.", "structure": {"origin_choice": 2, "cell": {"a": 4.055, "c": 6.972}, "sites": [["La", "2c", 0.25, 0.25, 0.2299], ["S", "2c", 0.25, 0.25, 0.6517], ["F", "2a", 0.75, 0.25, 0]], "relaxed_in": "r²SCAN", "starting_structure": "a measured one from the Crystallography Open Database"}, "values": {"energy_to_exchange_two_nearby_atoms_eV": 2.11}, "ground_state": {"method": "r²SCAN", "program": "dft", "energy_above_hull_meV_per_atom": 0, "magnetic_order": "none"}, "notes_on_the_results": {"notes": ["The pair is F–S (3.16 Å), whose exchange takes 2.11 eV.", "The mean distance to the atoms that were nearest to each site goes from 2.73 to 2.86 Å with S on F's site (4 La and 4 F, which end at 2.69 to 3.09 Å) and from 3.06 to 3.09 Å with F on S's site (5 La, 1 S and 3 F, which end at 2.49 to 3.61 Å). Those atoms are each site's nearest before the swap, and needn't be so afterwards. The distances that shorten by 0.4 Å or more, to under 3.6 Å, are 2 F–La from 2.98 to 2.49 Å, 1 F–S from 4.05 to 3.41 Å and 1 F–F from 3.16 to 2.71 Å. One F atom moves by 0.7 Å.", "The crystal's gap in r²SCAN is 1.87 eV, and the swap leaves no level deep in it, and no free electrons or holes.", "A learned potential (PET-OMat) gave DFT its first guess, and found no other low minimum by pushing the atoms around this pair, leaving aside any in which it goes back. The relaxation kept any symmetry that the pair has, which may be all that stops its atoms from going back.", "The remaining notes are on the crystal's structure and ground state.", "Learned potentials relaxed some other structures of this formula and put them higher, and DFT didn't calculate them, so one may still be lower."]}, "run_times": {"this_property": ["The learned potential PET-OMat, relaxations of a supercell with an antisite pair (60 atoms, 1 defect position): 34 s on 16 vCPUs (AMD EPYC).", "r²SCAN relaxation in a fixed cell, 2 runs (60 atoms, 4 k-points): 15 s (5 steps) and 15 s (4 steps) on 16 vCPUs (AMD EPYC).", "r²SCAN single point, 3 runs (60 atoms): from 13 s (4 k-points, spin-polarised) to 65 s (16 k-points) on 16 vCPUs, summing to 2.0 min.", "r²SCAN single point, 2 runs (6 atoms): 2 s (40 k-points) and 3 s (160 k-points) on 4 vCPUs (AMD EPYC).", "Together these used 50 vCPU-minutes.", "Its runs, timed or not, include those on the perfect crystal."]}}